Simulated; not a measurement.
{"formula": "MgTi2Ga2", "space_group": "P4/mbm", "property": "orbital make-up of the electronic states", "method": {"name": "r²SCAN, with Löwdin's projections of the states", "program": "our DFT code", "known_error": "In our tests on 61 crystals, our DFT code and VASP agreed within 0.05 eV on a centre and 1 point on a share nine times in ten, but another choice of orbitals often changes a share by 10 to 60% of itself, and typically moves a centre by 0.1 eV, or by 0.3 for an early metal's d and 0.7 for a metal's p."}, "notes": ["Our DFT code projects the states on free atoms' orbitals, made orthogonal by Löwdin's method, and our own script averages over energy, so counts and shares are approximate.", "A shell's centre is the mean energy of the middle 80% of its filled states, over all its element's atoms, and its marks are the means around their 10% and 90% points. Its count includes its share of the bonds, so a formally empty shell has one too.", "Energies are from the Fermi level, and states are counted down to −17 eV. A shell may have gaps between its marks, so its centre is a mean and needn't be a level. Weight in a distant band can pull a mark far out, and the centre too.", "Densities of states are of both spins, and are converged to about 5%, except beside narrow peaks and in dips. Those at the Fermi level are averaged over about 0.1 eV, so beside a steep edge they take in its tail.", "The rest of the states lies in shells that aren't named, such as most elements' outer s, or in no orbital, as between the atoms. Most metals' empty p shells aren't projected on, so their neighbours' counts and shares take in part of that weight."], "structure": {"cell": {"a": 6.957, "c": 3.48}, "sites": [["Mg", "2a", 0, 0, 0], ["Ti", "4h", 0.1758, 0.6758, 0.5], ["Ga", "4g", 0.3757, 0.8757, 0]], "relaxed_in": "r²SCAN", "starting_structure": "a calculated one from the Alexandria database"}, "values": {"filled_shells": {"Ti 3d": {"electrons_per_atom": 3.0, "centre_eV": -1.56, "lower_mark_eV": -4.4, "upper_mark_eV": -0.5}, "Ga 4s": {"electrons_per_atom": 1.2, "centre_eV": -7.05, "lower_mark_eV": -9.2, "upper_mark_eV": -3.5}, "Ga 4p": {"electrons_per_atom": 2.8, "centre_eV": -2.91, "lower_mark_eV": -6.5, "upper_mark_eV": -1.1}}, "states_at_the_fermi_level_per_eV_per_atom": 0.34, "mean_states_per_eV_per_atom_in_ranges_from_the_fermi_level": {"−1.5 to 0 eV": 0.64, "−0.3 to 0 eV": 0.26, "0 to 0.3 eV": 1.31, "0 to 1.5 eV": 0.9}, "shares_at_the_fermi_level_percent": {"Ti 3d": 84, "Ga 4p": 9, "Ga 4s": 1, "the rest": 6}, "states_at_the_fermi_level_per_eV_per_atom_of_its_element": {"Ti 3d": 0.71, "Ga 4s": 0.006, "Ga 4p": 0.081}}, "ground_state": {"method": "r²SCAN", "program": "our DFT code", "energy_above_hull_meV_per_atom": 57, "magnetic_order": "none"}, "notes_on_the_results": {"notes": ["Within 1.5 eV of the Fermi level the density of states, per eV and atom and averaged over about 0.1 eV, is highest (1.90) at +0.25 eV. It stays above half of that from +0.12 to +0.62 eV. Within 1.5 eV of the Fermi level it is lowest (0.24) at −0.10 eV."]}, "run_times": {"this_property": ["Our DFT code, r²SCAN single point with density of states (10 atoms, 250 k-points, 1,900-point k-mesh for the density of states): 14 s on 16 vCPUs (AMD EPYC)."]}}